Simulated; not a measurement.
{"formula": "Tm2Ti2O7", "space_group": "Fd-3m", "property": "point defect", "of": {"defect": "interstitial Ti"}, "method": {"name": "HSE06 supercell at one k-point, with the atoms held where r²SCAN left them after a search in PBEsol, and corrected for its size", "program": "VASP 6.6.1, with our DFT code for the band gap and the permittivities, and pydefect 0.10.1 for the correction"}, "notes": ["Charges from +4 to −4 were calculated, in a supercell of 88 atoms whose images lie 10.0 Å apart. There, at one mean-value k-point, away from Γ, VASP relaxed 24 defect structures with PBEsol, and then, with r²SCAN, the best at each charge that the defect held. A relaxation stops, often at its first step in the second functional, once it is predicted to gain under 4 meV more in the first or 8 meV in the second, and that gain is counted. One that runs out of steps may have up to 50 meV left. The size correction (after Kumagai and Oba) uses a static permittivity of over 200.", "Where Ti has a partly filled d or f shell, its levels are less sure, since its structures and spins come from semilocal functionals, and a hybrid too can misplace such a shell.", "Each charge's spin was chosen at a k-point that splits degenerate levels, and in PBEsol unless another came close there, so a higher one may be the true one. Only its likeliest places were calculated, so a lower one may have been missed. Only the nearest neighbours are listed, so longer bonds may be left out.", "In such a compound of Ti, HSE06's gap may be too wide as well as too narrow, and the levels' depths err with it.", "The remaining notes are on the crystal's structure and ground state.", "A real form can lie above another if it is made at high pressure or temperature. DFT can also misrank two forms, as r²SCAN puts rutile above anatase, and hcp Co above bcc.", "Tm is calculated as trivalent, with its 4f electrons held in the core, so their moment and levels are left out. Its PAW file is pslibrary's, regenerated with an added f projector that was set by agreement with VASP.", "Tm's empty 4f level may really lie below the conduction band, and narrow the gap.", "The gap in r²SCAN is usually too narrow, unless a real 4f level lies inside it."], "caution": "Some of these results are doubtful; see the notes after them.", "values": {"host_band_gap_eV": 4.41, "stable_charges": null, "transition_levels": [{"charges": "+4/+3", "above_valence_band_eV": 3.04, "below_conduction_band_eV": 1.37}, {"charges": "+3/+2", "above_valence_band_eV": 3.46, "below_conduction_band_eV": 0.95}, {"charges": "+2/-3", "above_valence_band_eV": null, "below_conduction_band_eV": null}, {"charges": "-3/-4", "above_valence_band_eV": 4.06, "below_conduction_band_eV": 0.35}]}, "structure": {"origin_choice": 2, "cell": {"a": 9.996}, "sites": [["Tm", "16c", 0, 0, 0], ["Ti", "16d", 0.5, 0.5, 0.5], ["O", "8a", 0.125, 0.125, 0.125], ["O", "48f", 0.4176, 0.125, 0.125]], "relaxed_in": "r²SCAN", "starting_structure": "a calculated one from the Materials Project"}, "ground_state": {"method": "r²SCAN", "program": "our DFT code", "energy_above_hull_meV_per_atom": 16, "magnetic_order_without_4f_moments": "none"}, "notes_on_the_results": {"notes": ["VASP then ran HSE06 on nine of the defect's structures and on the perfect cell, with the atoms held. Those are the states that were stable in r²SCAN or might become so, with any other spin that lay lowest in PBEsol but that neither of the two could hold, and the hybrid hasn't tested any other charge. The valence-band top is the perfect cell's highest level, moved by r²SCAN's step from its k-point to the true top, and the gap of 4.4 eV is HSE06's by our DFT code. The 4f electrons of Tm are held in the core, so any band edge, level or trapping that they would bring is left out.", "The study in r²SCAN has these doubts. The closed shell at a charge of −2 came out unstable beside a stable open one, from whose structure it wasn't started. So a lower form or spin of it may have been missed, and its energy and levels aren't settled. The hybrid ran only on its structures, so a level beside a charge of −2 isn't settled here either.", "As the Fermi level rises through the gap, the defect's charge seems to go from +4 to +3, then +2, then −3, then −4. (+4/+3) lies 3.04 eV above the valence-band top and 1.37 eV below the conduction-band bottom. (+3/+2) lies 3.46 eV above the valence-band top and 0.95 eV below the conduction-band bottom. (+2/−3) isn't settled, and came out 3.68 eV above the valence-band top and 0.73 eV below the conduction-band bottom. It takes more than one electron at once (negative U), and there the charge +1 lies 0.28 eV higher, 0 lies 0.55 eV higher, −1 lies 0.24 eV higher and −2 lies 0.39 eV higher. (−3/−4) lies 4.06 eV above the valence-band top and 0.35 eV below the conduction-band bottom.", "Counting from the valence-band top, the study from r²SCAN's energies, in the same gap, has (+4/+3) at 3.18 eV; (+3/+2) at 3.32 eV; (+2/−3) at 3.49 eV; (−3/−4) at 3.64 eV. Not all of that study's levels are settled.", "At a charge of +4, it has 7 O at 1.94 to 2.27 Å. At a charge of +3, with one unpaired electron and 79% of the atoms' spin on one Ti, it has 7 O at 1.99 to 2.21 Å. At a charge of +2, with two unpaired electrons and 67% of the atoms' spin on one Ti, it has 7 O at 2.03 to 2.23 Å. At a charge of −3, with one unpaired electron and 83% of the atoms' spin on two Ti, it has 6 O at 1.98 to 2.04 Å. At a charge of −4, it has 6 O at 2.00 Å.", "The remaining notes are on the crystal's structure and ground state.", "The crystal lies 16 meV per atom above another structure of this formula, one from the Materials Project in space group P2_1."], "on_the_method": {"known_error": "This sort of defect wasn't checked systematically, but donors' levels deeper than 0.1 eV were 0.3 eV from measured ones on average, and anion vacancies' 0.5 eV."}}, "run_times": {"this_property": ["Our DFT code, r²SCAN single point (22 atoms, 4×4×4 k-mesh): 8 s on 4 vCPUs (AMD EPYC).", "Our DFT code, HSE06 single point with band energies (22 atoms, 3×3×3 k-mesh, bands at 1 k-point): 32 s on 16 vCPUs (AMD EPYC).", "Our DFT code, r²SCAN single point with band energies (22 atoms, 4×4×4 k-mesh, bands at 4 k-points): 5 s on 4 vCPUs (AMD EPYC).", "Our DFT code, r²SCAN DFPT Γ-point phonons, permittivity and Born charges with their ground state (22 atoms, 4×4×4 k-mesh, 6×6×6 k-mesh for the field's response in a reduced basis): 6.0 min on 16 vCPUs (AMD EPYC).", "pydefect, finite-size charge corrections, 38 runs: 2 to 3 s each on 4 vCPUs, summing to 82 s.", "Its runs, timed or not, include those on the perfect crystal, and the semilocal search for the defect's structures."]}}